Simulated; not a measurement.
{"formula": "Mn7Sb10O18Br8", "space_group": "P-1", "property": "magnetic ordering temperature, exchange couplings and magnons", "method": {"name": "r²SCAN+U+rVV10 (U = 1.7 eV on Mn) fit to collinear orders' energies, with a classical Monte Carlo", "program": "The DFT code and UppASD 6.0.2", "known_error": "On oxides and fluorides with a U it was mostly too low, and came within a quarter of the measured ordering temperature for 7 of 9 in our first test but only 1 of 11 in a second, where it gave 0.1 to 2 times the measured one, and it was far too high for a ferromagnetic iodide."}, "notes": ["The couplings are from the energies of collinear orders, with the relaxed crystal held. 23 runs were made, in cells of up to 86 atoms. The k-meshes have 8 to 27 points.", "The Curie–Weiss temperature is much rougher than an ordering temperature, and can have the wrong sign where couplings compete.", "A coupling's neighbours are the number of such pairs that an atom of its first site has, on average.", "With the same couplings, quantum spins S would have mean-field and Curie–Weiss temperatures (S + 1)/S times as large as these classical ones.", "With a U the couplings and magnons may still be too strong. Classical spins order too low, which can hide that in the temperature.", "An element's sites are numbered as they come in the structure.", "The values leave out spin–orbit coupling.", "The remaining notes are on the crystal's structure and ground state.", "In our tests on oxides of divalent Mn or Ni, the gap in r²SCAN with a U was mostly too narrow, by up to 1.8 eV.", "r²SCAN+U+rVV10 can choose the wrong magnetic order, or give one to a crystal that really has none."], "caution": "Some of these results are doubtful; see the notes after them.", "structure": {"cell": {"a": 9.927, "b": 10.064, "c": 10.106, "alpha": 74.17, "beta": 66.01, "gamma": 65.28}, "sites": [["Mn", "1a", 0, 0, 0], ["Mn", "2i", 0.0111, 0.65, 0.874], ["Mn", "2i", 0.3454, 0.4611, 0.6022], ["Mn", "2i", 0.3548, 0.7368, 0.7008], ["Sb", "2i", 0.0149, 0.325, 0.7719], ["Sb", "2i", 0.3131, 0.7837, 0.3483], ["Sb", "2i", 0.3255, 0.4341, 0.9668], ["Sb", "2i", 0.3309, 0.1409, 0.864], ["Sb", "2i", 0.3352, 0.086, 0.4765], ["O", "2i", 0.0696, 0.5441, 0.0764], ["O", "2i", 0.0915, 0.1591, 0.9194], ["O", "2i", 0.2289, 0.2774, 0.0164], ["O", "2i", 0.2485, 0.295, 0.7084], ["O", "2i", 0.2586, 0.5628, 0.799], ["O", "2i", 0.3705, 0.9507, 0.3507], ["O", "2i", 0.4042, 0.6574, 0.5005], ["O", "2i", 0.4372, 0.9202, 0.6121], ["O", "2i", 0.4737, 0.2803, 0.8011], ["Br", "2i", 0.0242, 0.6323, 0.6072], ["Br", "2i", 0.0639, 0.9399, 0.7124], ["Br", "2i", 0.2857, 0.7849, 0.9898], ["Br", "2i", 0.3552, 0.4414, 0.3151]], "relaxed_in": "r²SCAN+U+rVV10 (U = 1.7 eV on Mn)", "starting_structure": "a measured one from the Crystallography Open Database"}, "values": {"neel_temperature_K": 6.3, "mean_field_temperature_K": 24, "curie_weiss_temperature_K": -21, "model_keeps_the_order": true, "magnon_bandwidth_meV": 2.7, "fastest_magnon_speed_km_per_s": 0.92, "mean_spins_with_what_they_induce_μB": {"Mn1": 5.0, "Mn2": 5.0, "Mn3": 5.0, "Mn4": 5.0}, "chief_couplings": [{"pair": "Mn3–Mn4", "distance_Å": 3.24, "neighbours": 1, "spins": "parallel", "J_meV": 0.39}, {"pair": "Mn3–Mn4", "distance_Å": 3.63, "neighbours": 1, "spins": "opposed", "J_meV": -1.7}, {"pair": "Mn2–Mn4", "distance_Å": 3.5, "neighbours": 1, "spins": "opposed", "J_meV": -4.26}, {"pair": "Mn2–Mn3", "distance_Å": 3.51, "neighbours": 1, "spins": "opposed", "J_meV": -0.88}, {"pair": "Mn2–Mn3", "distance_Å": 5.16, "neighbours": 1, "spins": "opposed", "J_meV": -0.62}, {"pair": "Mn1–Mn2", "distance_Å": 4.01, "neighbours": 2, "spins": "parallel", "J_meV": 0.51}, {"pair": "Mn1–Mn2", "distance_Å": 6.35, "neighbours": 2, "spins": "parallel", "J_meV": -0.38}, {"pair": "Mn1–Mn4", "distance_Å": 4.06, "neighbours": 2, "spins": "opposed", "J_meV": -1.64}, {"pair": "Mn1–Mn3", "distance_Å": 6.43, "neighbours": 2, "spins": "opposed", "J_meV": -0.84}]}, "ground_state": {"method": "r²SCAN+U+rVV10", "program": "dft", "energy_above_hull_meV_per_atom": 0, "magnetic_order": "antiferromagnetic"}, "notes_on_the_results": {"notes": ["They are fitted to E = −Σ J e·e over pairs of unit vectors, so a positive J favours parallel spins. There are 16 couplings, out to 7.1 Å, which take in those of longer bonds. Of the couplings, 7 are too small to tell from none, and taken as none. The fit has no separate term for 2 bonds within that reach, the shortest at 6.66 Å, so their couplings are either missing or taken in by others. The fit misses the energies by 0.12 meV per spin, where those energies span 5.7 meV per spin. So large a misfit could hide weak couplings that matter, so the results are rough.", "All of one atom's couplings add up to: Mn1 +5.20, Mn2 +5.89, Mn3 +4.43, Mn4 +7.98 meV. In such a sum each counts as positive where it favours this order. In the model, parallel spins lie 5.7 meV per spin above this order, with the structure held.", "In the model this order is stable against every small turn, so no spiral, canting or other order lies lower.", "In one direction its order has next to no stiffness, since its layers or chains are hardly coupled or since couplings cancel, and a lone layer or chain of such spins never quite orders. So the Monte Carlo's figure is only an estimate: the temperature at which the order spreads across the finite sample that was simulated, or across one of its layers. Whether and where the real crystal orders would depend on its anisotropy and on quantum fluctuations, which are left out.", "The magnons are from linear spin-wave theory without anisotropy. The long waves' speed in the slowest direction couldn't be settled."]}, "run_times": {"this_property": ["r²SCAN+U+rVV10 single point, 23 runs (spin-polarised): from 22 s to 67 s (both of those: 86 atoms, 8 k-points) on 16 vCPUs, summing to 14 min.", "UppASD, classical Heisenberg Monte Carlo temperature scan with the model's ground state and spin waves (14 spins and 36 couplings per cell, supercells of some thousands of spins): 40 s on 16 vCPUs (Intel Xeon).", "Together these used 4.0 vCPU-hours."]}}